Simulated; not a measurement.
{"material": "Pm-3m TmAu(110) on R-3m Pt₃Te₄(0001)", "family": "joints between two conductors", "design": {"substrate": "Pt3Te4", "film": "TmAu", "fit": 1}, "method": "One abrupt interface between two stoichiometric slabs in vacuum, at 0 K, with the film strained to the substrate. Indices are on the axes of each space group's standard setting. Each crystal was relaxed beforehand in r²SCAN+rVV10 in VASP. The learned potential PET-MAD ranked its faces and endings, and with D3 chose the arrangement, and but for magnetic metals and some other magnets set the film's thinning and inner displacements and each slab's far face, which DFT holds as they are. r²SCAN+rVV10 in our DFT code (PAW, 480 eV, dipole correction) relaxed up to 6 Å on each side of the interface, and the same atoms of each slab alone, for up to three pairs of endings. The values are those of the pair with the highest work of separation less the cost of its two cuts, which is the potential's less what the bare slabs gain in DFT.", "check_against_measurements": {"summary": "The works were compared with published values for 30 pairs. The 6 pairs of solid elements, whose values rest on estimated surface energies, were 0.27 J/m² off (root mean square), but the 24 of a metal on a carbide, nitride or boride, mostly measured as liquid drops and then raised by 28% (the median by which the solid metals' calculated surface energies exceed their liquids' measured surface tensions), were 1.3 J/m² too high on average, and their differences hardly beat predicting none (1.15 against 1.26 J/m²). The work functions of 41 faces, nearly all of elements, were 0.31 eV off, and 0.11 eV too low on average. Works between other compounds, and the distance, are unchecked. About a fifth of the library was added after this comparison: most of its magnets, ordered alloys and semimetals, every crystal of over 24 atoms, and those with Pr, Nd or a noble gas.", "properties": {"work of separation": {"bar": "missed, with an error in a change of 1.18 J/m², against a bar of 0.45 and 1.44 for predicting no change", "least_change_taken_as_resolved": "1.45 J/m²"}, "contact potential": {"bar": "missed, with an error in a change of 0.41 eV, against a bar of 0.30 and 0.82 for predicting no change", "least_change_taken_as_resolved": "0.45 eV"}}}, "known_limit": "Where our DFT code holds a lanthanide's 4f shell in the core, it uses pslibrary's PAW files with an added f projector. That projector was set by agreement with VASP, so a repeat in VASP isn't wholly independent.", "warnings": ["The 4f electrons of Tm are held in the core, as for a trivalent atom, by pslibrary's PAW files with an added f projector that was set by agreement with VASP.", "Nothing tests how far the two crystals would react in time, or whether this interface could be grown. Other faces, endings or oxygen contents can give very different values."], "substrate": {"formula": "Pt3Te4", "space_group": "R-3m", "lattice_lengths_A": [3.997, 3.997, 36.232], "face": "(0001)", "cells_in_the_ending": 1, "outer_planes_before_relaxing": "Te, Pt at 1.2 Å, Pt at 2.7 Å", "on_the_relaxed_bare_face": "each element's outermost atom lies at a depth of 0.0 Å for Te and 1.2 Å for Pt", "bare_work_function_eV": 4.77}, "film": {"formula": "TmAu", "space_group": "Pm-3m", "lattice_lengths_A": [3.51, 3.51, 3.51], "face": "(110)", "cells_in_the_ending": 1, "outer_planes_before_relaxing": "TmAu, TmAu at 2.5 Å", "on_the_relaxed_bare_face": "each element's outermost atom lies at a depth of 0.0 Å for Tm and 0.2 Å for Au", "note": "The lattice lengths are the unstrained crystal's, and the bare levels the strained film's.", "bare_work_function_eV": 3.64}, "fit": "4 cells of TmAu(110) on 5 of Pt₃Te₄(0001), with [001] along [10-10], in 69.2 Å² and 75 atoms; the film is strained by +0.7% and −1.4% in the plane and +0.5% along its normal", "values": {"work_of_separation_J_per_m2": 1.74, "shortest_distance_across_A": 2.79, "contact_potential_eV": -1.14}, "standard_errors": {}, "definitions": {"work_of_separation_J_per_m2": "The energy to part the interface into two relaxed slabs, with the film still strained.", "shortest_distance_across_A": "The shortest distance between an atom of the substrate and one of the film.", "contact_potential_eV": "The film's work function less the substrate's, on the bare faces that join."}, "search": ["the learned potential PET-MAD, with D3's dispersion, relaxed 32 placings of 2 pairs of endings, and has a work of separation of 1.75 J/m² for this one", "Pt₃Te₄ ends, before relaxing and in one cell of its face, in Te, Pt at 1.2 Å, Pt at 2.7 Å", "TmAu ends, before relaxing and in one cell of its face, in TmAu, TmAu at 2.5 Å", "the potential has no spin, and was given Y in place of Tm"], "other_endings": ["in the same DFT with Pt₃Te₄ ending in Te, Pt at 1.4 Å, Te at 2.8 Å, which ranks 0.28 J/m² behind: contact potential −1.03 eV and work of separation 1.45 J/m², with a bare work function of 4.67 eV for Pt₃Te₄ and Au–Te nearest across (its joined cell's furthest atom, of Au, moved 0.33 Å)"], "bonding": "shortest distance across 2.79 Å (Au–Te, the film's atom first); contacts within 1.17 times their covalent radii and 0.7 Å of both atoms' shortest: Au–Te 4.3 per nm² at 2.79–3.08 Å, Tm–Te 13.0 per nm² at 2.96–3.52 Å, Tm–Pt 2.9 per nm² at 3.41–3.59 Å", "structure": {"cell_A": [[0.0, 6.923, 0.0], [-9.992, -3.461, 0.0], [0.0, 0.0, 35.84]], "symbols": "Te Pt Te Te Pt Pt Te Te Pt Te Te Pt Pt Te Te Pt Te Te Pt Pt Te Te Pt Te Te Pt Pt Te Te Pt Te Te Pt Pt Te Tm Au Tm Au Tm Au Tm Au Tm Au Tm Au Tm Au Tm Au Tm Au Tm Au Tm Au Tm Au Tm Au Tm Au Tm Au Tm Au Tm Au Tm Au Tm Au Tm Au", "substrate_atoms": 35, "positions_from_the_learned_potential_A": [[-8.01, 2.3, 6.71], [-6.01, 1.15, 8.11], [-6.01, 3.46, 9.5], [-8.0, 2.32, 12.2], [-6.0, 1.17, 13.47], [-7.99, -0.02, 14.92], [-8.01, 2.3, 16.03], [-4.01, 2.3, 6.71], [-2.01, 1.15, 8.11], [-2.01, 3.46, 9.5], [-4.01, 2.32, 12.23], [-2.01, 1.16, 13.46], [-4.0, -0.0, 14.92], [-4.02, 2.3, 16.18], [-6.01, -1.16, 6.71], [-4.01, 4.61, 8.11], [-4.01, -0.0, 9.5], [-5.98, -1.14, 12.26], [-3.99, 4.63, 13.47], [-6.0, 3.48, 14.89], [-5.99, -1.17, 16.29], [-0.01, 2.3, 6.71], [-8.01, -2.31, 8.11], [-8.01, -0.0, 9.5], [-0.01, 2.31, 12.25], [-7.99, -2.3, 13.46], [-0.0, 0.02, 14.86], [-9.98, -1.17, 16.27], [-2.01, 5.76, 6.71], [-0.01, 4.61, 8.11], [-0.01, -0.0, 9.5], [-1.99, 5.78, 12.21], [-9.99, 1.15, 13.45], [-1.99, 3.44, 14.92], [-1.97, 5.76, 16.1], [-7.82, 0.39, 29.13], [-5.32, -1.34, 28.83], [-5.32, 0.39, 26.43], [-7.82, -1.34, 26.63], [-7.82, 0.39, 23.88], [-5.32, -1.35, 23.88], [-5.35, 0.39, 21.35], [-7.82, -1.32, 21.03], [-7.87, 0.37, 18.39], [-5.27, -1.39, 19.07], [-2.82, 0.39, 29.13], [-0.33, 5.58, 28.83], [-0.32, 0.39, 26.43], [-2.82, 5.58, 26.63], [-2.82, 0.39, 23.88], [-0.32, 5.58, 23.88], [-0.34, 0.4, 21.4], [-2.8, 5.61, 21.07], [-2.92, 0.41, 18.48], [-0.31, 5.67, 19.07], [-7.82, 3.85, 29.13], [-5.32, 2.12, 28.83], [-5.32, 3.85, 26.43], [-7.82, 2.12, 26.63], [-7.82, 3.85, 23.88], [-5.32, 2.12, 23.88], [-5.29, 3.85, 21.38], [-7.83, 2.16, 21.12], [-7.78, 3.87, 18.55], [-5.36, 2.15, 19.06], [-2.82, 3.85, 29.13], [-0.33, 2.12, 28.83], [-0.32, 3.85, 26.43], [-2.82, 2.12, 26.63], [-2.82, 3.85, 23.88], [-0.32, 2.12, 23.88], [-0.31, 3.86, 21.33], [-2.84, 2.13, 21.05], [-2.7, 3.86, 18.45], [-0.36, 2.02, 19.07]], "relaxed_positions_A": [[-8.01, 2.3, 6.71], [-6.01, 1.15, 8.11], [-6.01, 3.46, 9.5], [-8.01, 2.32, 12.22], [-6.02, 1.15, 13.46], [-8.0, -0.0, 14.99], [-8.01, 2.36, 16.05], [-4.01, 2.3, 6.71], [-2.01, 1.15, 8.11], [-2.01, 3.46, 9.5], [-4.03, 2.33, 12.23], [-2.03, 1.17, 13.45], [-4.01, -0.01, 14.92], [-4.04, 2.28, 16.21], [-6.01, -1.16, 6.71], [-4.01, 4.61, 8.11], [-4.01, -0.0, 9.5], [-5.99, -1.14, 12.24], [-3.98, 4.63, 13.44], [-5.99, 3.48, 14.87], [-5.99, -1.19, 16.25], [-0.01, 2.3, 6.71], [-8.01, -2.31, 8.11], [-8.01, -0.0, 9.5], [-0.02, 2.31, 12.24], [-8.0, -2.28, 13.45], [-0.01, 0.03, 14.85], [-10.01, -1.17, 16.22], [-2.01, 5.76, 6.71], [-0.01, 4.61, 8.11], [-0.01, -0.0, 9.5], [-1.99, 5.78, 12.21], [-9.99, 1.14, 13.45], [-2.02, 3.45, 14.94], [-1.97, 5.77, 16.12], [-7.81, 0.39, 28.89], [-5.31, -1.35, 28.59], [-5.31, 0.38, 26.19], [-7.81, -1.35, 26.39], [-7.8, 0.38, 23.64], [-5.31, -1.35, 23.64], [-5.31, 0.39, 21.22], [-7.8, -1.26, 20.93], [-7.83, 0.38, 18.37], [-5.29, -1.38, 19.0], [-2.81, 0.39, 28.89], [-0.32, 5.58, 28.59], [-0.31, 0.38, 26.19], [-2.81, 5.58, 26.39], [-2.81, 0.38, 23.64], [-0.31, 5.57, 23.64], [-0.32, 0.39, 21.24], [-2.8, 5.58, 21.03], [-2.9, 0.39, 18.5], [-0.3, 5.59, 19.01], [-7.81, 3.85, 28.89], [-5.31, 2.12, 28.59], [-5.31, 3.84, 26.19], [-7.81, 2.11, 26.39], [-7.8, 3.84, 23.64], [-5.31, 2.11, 23.64], [-5.3, 3.85, 21.25], [-7.81, 2.1, 21.1], [-7.78, 3.84, 18.61], [-5.33, 2.12, 19.0], [-2.81, 3.85, 28.89], [-0.32, 2.12, 28.59], [-0.31, 3.84, 26.19], [-2.81, 2.11, 26.39], [-2.81, 3.84, 23.64], [-0.31, 2.11, 23.64], [-0.31, 3.85, 21.22], [-2.82, 2.16, 20.96], [-2.71, 3.85, 18.44], [-0.3, 2.08, 18.98]], "largest_force_eV_per_A": 0.026}, "run_times": ["structure search with the learned potential PET-MAD and D3 (75 atoms): 99 s on 16 vCPUs (AMD EPYC).", "r²SCAN+rVV10 relaxation of a slab in our DFT code, 5 runs (35 to 75 atoms): 61 to 484 s each on 16 vCPUs (Intel Xeon).", "r²SCAN+rVV10 single point of a slab in our DFT code, 5 runs (35 to 75 atoms): 53 to 546 s each on 16 vCPUs (Intel Xeon)."]}